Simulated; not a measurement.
{"formula": "C8H15ClFNO4", "space_group": "P-1", "property": "band gap", "method": {"name": "HSE06, without phonons or spin–orbit coupling, but for the values that name the coupling", "program": "dft", "known_error": "In our tests on crystals of molecules or rare-gas atoms, HSE06's gap was 2 to 4.6 eV narrower than our G₀W₀'s and 3.8 narrower than one measured band gap, though 0.3 above one edge of absorption."}, "notes": ["Coordinates of k are in the reciprocal axes of the conventional cell."], "values": {"band_gap_eV": 6.25, "gap_type": "indirect, but nearly direct", "valence_top_at": "zone-boundary point k = (0, 0, 0.5)", "conduction_bottom_at": "zone-boundary point k = (0.5, 0, 0)", "least_direct_gap_eV": 6.27, "least_direct_gap_at": "zone-boundary point k = (0, 0, 0.5)", "band_gap_with_spin_orbit_eV": 6.24}, "structure": {"cell": {"a": 5.824, "b": 6.443, "c": 14.843, "alpha": 98.56, "beta": 96.29, "gamma": 93.56}, "sites": [["C", "2i", 0.0083, 0.162, 0.2022], ["C", "2i", 0.0151, 0.648, 0.8483], ["C", "2i", 0.0733, 0.724, 0.952], ["C", "2i", 0.1461, 0.4726, 0.7017], ["C", "2i", 0.194, 0.5132, 0.806], ["C", "2i", 0.2346, 0.0143, 0.3118], ["C", "2i", 0.3214, 0.3367, 0.6595], ["C", "2i", 0.3786, 0.8576, 0.0676], ["H", "2i", 0.0287, 0.602, 0.321], ["H", "2i", 0.0957, 0.0204, 0.3556], ["H", "2i", 0.1205, 0.2402, 0.5323], ["H", "2i", 0.1563, 0.6222, 0.6751], ["H", "2i", 0.1886, 0.3665, 0.8347], ["H", "2i", 0.226, 0.8593, 0.27], ["H", "2i", 0.2784, 0.4669, 0.5393], ["H", "2i", 0.3084, 0.1785, 0.6772], ["H", "2i", 0.2947, 0.7688, 0.1133], ["H", "2i", 0.3397, 1.022, 0.0786], ["H", "2i", 0.3649, 0.5958, 0.8275], ["H", "2i", 0.4105, 0.2407, 0.5276], ["H", "2i", 0.4024, 0.0532, 0.3526], ["H", "2i", 0.4356, 0.1534, 0.925], ["H", "2i", 0.4977, 0.4081, 0.6812], ["O", "2i", 0.0724, 0.2579, -0.004], ["O", "2i", 0.1482, 0.9714, 0.8002], ["O", "2i", 0.2123, 0.1733, 0.2531], ["O", "2i", 0.2985, 0.7678, 0.9734], ["N", "2i", 0.2807, 0.3176, 0.5577], ["Cl", "2i", 0.2489, 0.7937, 0.5175], ["F", "2i", 0.1974, 0.4695, 0.1643]], "relaxed_in": "r²SCAN+rVV10", "starting_structure": "a measured one from the Crystallography Open Database"}, "ground_state": {"method": "r²SCAN+rVV10", "program": "dft", "energy_above_hull_meV_per_atom": 192, "band_gap_eV": 5.18, "magnetic_order": "none"}, "notes_on_the_results": {"notes": ["The gap with spin–orbit coupling is HSE06's, less the 0.01 eV that the coupling takes from the gap in r²SCAN on this structure.", "The remaining notes are on the crystal's structure and ground state.", "Its volume ends 5% smaller than in the measured structure from which it began. The calculation leaves out thermal and zero-point expansion."]}, "run_times": {"this_property": ["HSE06 single point with band energies (60 atoms, 12 k-points, bands at 6 k-points): 33 s on 16 vCPUs (Intel Xeon).", "r²SCAN single point, 2 runs (60 atoms): 6 s (24 k-points) and 16 s (80 k-points) on 16 vCPUs (AMD EPYC).", "r²SCAN single point with band energies, 2 runs (60 atoms, 24 k-points): 12 s (bands at 14 k-points) and 51 s (bands at 83 k-points) on 16 vCPUs (Intel Xeon).", "r²SCAN+SOC single point with band energies (60 atoms, 24 k-points, with a search for the band edges over many further k-points): 26 s on 16 vCPUs (AMD EPYC).", "Together these used 38 vCPU-minutes.", "Of these, the runs added for a study of the band edges with spin–orbit coupling (methods run: r²SCAN, r²SCAN+SOC) used 30 vCPU-minutes.", "A calculation may also rest on runs that weren't added for it."]}}